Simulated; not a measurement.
{"material": "amorphous SiO₂/largely crystalline HfO₂ with an oxide layer of 50% C and 50% Dy", "family": "dipole layers between amorphous silica and largely crystalline hafnia", "design": {"dopant": "Dy", "codopant": "C", "share": 50}, "added_cations_1e14_per_cm2": {"C": 3.63, "Dy": 3.63}, "method": "Learned potentials made this structure. NEP89 quenched the two films, and PET-MAD relaxed them, and then, with every mass set to 25 u, melted the middle of the stack at 5000 K, held it at 3200 K for 4.5 ps, cooled it to 1400 K in 9 ps and then to 100 K, and relaxed it. r²SCAN in our DFT code at 500 eV (PAW, Γ point, dipole correction) then relaxed it for up to 12 steps, towards 0.12 eV/Å. Atoms tagged 0 stayed where the potentials put them, and those tagged 2 moved as one body. The undoped stacks' and crystalline oxides' values were calculated beforehand in our DFT code, with the same PAW files. A threshold shift is the vacuum step of a blank, which is the same stack with a layer of HfO₂, less this stack's. The learned potential is poor for open 4f shells, so it melted Y in place of Dy, and only the DFT relaxation tells the two apart. There Dy is trivalent, with its 4f electrons held in the core, so their levels are left out of the gap. In trials with C alone, no chain of bonds joined the silica to the hafnia in 12 of 16 cells. The shift of such a cell is that of two separate faces with the oxide between them, and not of a bonded gate stack. About half of the carbon was free CO₂.", "check_against_measurements": "This method missed its check: for six elements, differences between mean shifts were 0.32 V off, where 0.25 was allowed and predicting no change gives 0.44. That supports a large change's direction, and not its size. The other quantities are unchecked. No measured shift was compared for C. Measured with Dy alone, in other stacks: about −0.25 V from a 1 nm cap, of which an unknown share reached the interface (Van Elshocht et al., Journal of Vacuum Science and Technology B 27, 209, 2009).", "limits": "There is no silicon channel, gate metal or fixed charge, and the layer was put at the interface by hand. The potentials have no explicit long-range electrostatics. PET-MAD's energies favour large dipoles more than r²SCAN's do, so it probably exaggerates differences between layers. The slab's free faces can set its gap. The melt's height is fixed by an assumed volume for each oxide, which the added thickness mostly repeats.", "note": "This is one small glass. Its step scatters from glass to glass by 0.6 to 1.2 V, depending on the layer, so only the mean of many is a prediction. A state's shares are as our DFT code divides it among the atoms, and another division would give other shares.", "caution": "Some of these results are doubtful; see the notes after them.", "zero_of_the_shifts": "The blank only adds HfO₂ to HfO₂, which should shift nothing, yet its vacuum step lies 0.26 ± 0.05 V from that of the stack with no layer, for an unknown cause. So the zero of these shifts is unsure by about that much, and those from the blank were mostly more negative than the measured ones.", "threshold_shift_of_all_cells_V": {"mean": -0.302, "standard_error": 0.087, "cells": 124, "mean_from_the_stack_with_no_layer": -0.033}, "r2SCAN": {"vacuum_step_hafnia_less_silica_eV": -1.308, "slab_gap_eV": 4.424, "highest_filled_state_shares": {"O": 0.95, "Si": 0.0, "Hf": 0.04, "Dy": 0.0, "C": 0.0}, "lowest_empty_state_shares": {"O": 0.41, "Si": 0.0, "Hf": 0.54, "Dy": 0.04, "C": 0.01}, "threshold_shift_V": -0.087, "largest_force_left_eV_per_angstrom": 0.088, "dopants": {"C": {"effective_coordination_number": 2.72, "oxygen_bond_angstrom": 1.252, "share_of_its_oxygens_on_Si": 0.09, "share_of_its_oxygens_on_Hf": 0.36}, "Dy": {"effective_coordination_number": 5.21, "oxygen_bond_angstrom": 2.26, "share_of_its_oxygens_on_Si": 0.33, "share_of_its_oxygens_on_Hf": 0.44}}, "Si_O_Si_bridges": 43, "oxygens_on_one_Si": 10, "O_O_bonds": 0}, "structure_from_the_learned_potentials": {"cell_angstrom": [10.5, 10.5, 30.0], "elements": "O O Si O Si O O O O O Si Si O O O O O O O Si O O Si O O O O O Si O O O O Si O Si O Si O O Si O O O Si O O O Si O Si Si Si Si Si O O O O O O O O O Si Si Si Si O Si O Si O O O Hf O O O O O O O Hf Hf O O O O O Hf Hf O O O O O O Hf Hf O O Hf O Hf O O Hf Hf O Hf Hf O O Hf O Hf O O Hf O O O O O O Hf O Hf O O Hf O O O Hf O Hf Hf O O Hf Hf O O Dy C O O Dy Dy O O Dy O O O O O C O C C O O O", "tags": "1110110010000111110001001100101010111010100110110100000000110000011111112122121211122221112122111121111112211221122212222121222211221112112221121111111111111111111111", "positions_angstrom": [[1.704, 3.638, 12.317], [10.218, 4.863, 9.712], [2.298, 0.541, 9.633], [2.556, 7.418, 8.863], [1.277, 2.865, 13.674], [7.977, 1.022, 13.29], [2.048, 0.667, 8.036], [3.734, 3.728, 6.103], [1.617, 9.604, 9.969], [0.396, 8.59, 7.819], [4.088, 7.032, 8.513], [5.14, 9.681, 6.984], [4.251, 5.845, 7.426], [2.422, 1.833, 14.094], [3.3, 9.481, 14.348], [9.607, 6.35, 12.098], [0.187, 7.443, 10.124], [1.089, 6.375, 16.038], [7.866, 5.01, 7.714], [4.957, 4.532, 6.787], [5.914, 10.472, 8.186], [8.174, 0.016, 9.529], [1.022, 4.642, 8.677], [4.654, 8.32, 7.723], [6.294, 1.652, 10.501], [6.228, 8.897, 10.284], [7.579, 8.41, 8.014], [7.849, 2.363, 8.453], [9.368, 1.163, 12.417], [9.134, 9.117, 5.942], [10.264, 2.172, 13.459], [1.551, 3.405, 7.765], [6.899, 4.437, 10.052], [1.189, 8.236, 9.167], [4.646, 7.485, 16.406], [9.643, 6.22, 10.499], [8.608, 9.359, 14.608], [7.139, 3.821, 8.533], [4.431, 8.34, 12.232], [9.204, 5.132, 5.571], [2.389, 3.283, 10.87], [6.347, 9.361, 5.909], [3.873, 10.435, 6.311], [2.196, 4.539, 9.84], [7.39, 10.105, 13.869], [7.524, 7.031, 5.828], [6.399, 6.662, 11.773], [1.674, 1.884, 10.349], [2.306, 0.413, 6.453], [1.873, 7.833, 12.855], [7.704, 5.474, 6.165], [7.001, 9.549, 9.009], [0.225, 5.644, 5.958], [2.143, 3.384, 6.223], [7.676, 8.526, 6.389], [5.615, 3.677, 8.004], [6.231, 4.824, 5.759], [2.024, 1.841, 5.719], [5.234, 6.529, 9.58], [8.916, 1.958, 11.048], [0.423, 7.21, 5.502], [0.58, 5.734, 7.552], [1.295, 9.807, 5.787], [1.266, 4.502, 5.394], [0.193, 8.676, 6.227], [5.969, 8.244, 11.75], [6.662, 6.045, 10.28], [7.814, 1.546, 9.919], [8.153, 6.612, 9.911], [4.768, 1.552, 11.05], [3.86, 0.546, 10.112], [3.303, 8.181, 13.393], [9.22, 6.85, 22.772], [6.754, 5.928, 14.708], [7.471, 9.602, 24.545], [5.723, 8.314, 24.165], [7.535, 0.383, 21.042], [2.225, 4.33, 22.582], [4.368, 3.443, 19.402], [3.975, 1.92, 24.604], [0.067, 1.274, 16.92], [6.997, 5.601, 18.042], [7.267, 3.08, 20.291], [9.227, 3.071, 24.17], [0.472, 0.486, 23.071], [5.729, 4.322, 22.585], [0.476, 1.92, 24.598], [7.061, 9.126, 17.188], [4.45, 8.733, 19.618], [8.443, 4.43, 16.798], [9.221, 8.314, 24.164], [0.4, 6.663, 19.259], [3.968, 9.604, 24.539], [7.472, 7.162, 24.592], [4.422, 1.12, 16.414], [2.705, 2.879, 17.123], [7.382, 5.569, 20.95], [3.84, 6.904, 14.382], [7.472, 5.731, 23.065], [8.941, 9.456, 20.474], [2.335, 0.161, 18.674], [0.933, 3.786, 15.014], [5.755, 10.112, 20.425], [1.868, 7.775, 19.772], [2.518, 9.526, 20.338], [3.97, 7.164, 24.591], [3.972, 4.359, 24.537], [4.05, 0.739, 14.399], [6.281, 0.384, 16.846], [0.468, 9.605, 24.536], [3.971, 5.733, 23.065], [5.813, 4.341, 20.546], [7.109, 8.654, 19.901], [7.477, 1.918, 24.606], [3.973, 0.486, 23.077], [0.474, 4.361, 24.533], [2.419, 4.301, 20.285], [5.726, 9.572, 22.587], [2.223, 6.852, 22.767], [5.727, 3.068, 24.172], [2.225, 1.6, 22.783], [9.107, 5.271, 18.732], [5.722, 6.846, 22.775], [1.807, 5.136, 18.482], [2.22, 9.576, 22.581], [9.225, 4.325, 22.582], [2.226, 3.072, 24.168], [5.726, 1.597, 22.79], [3.659, 1.757, 18.437], [0.558, 0.021, 20.795], [9.223, 1.601, 22.786], [7.474, 0.483, 23.078], [5.554, 0.792, 18.737], [2.068, 2.439, 19.747], [9.471, 10.27, 18.765], [2.222, 8.316, 24.161], [0.509, 5.231, 20.8], [8.941, 4.106, 20.516], [0.472, 5.735, 23.06], [7.477, 4.358, 24.54], [9.217, 9.576, 22.585], [0.456, 1.206, 18.964], [2.137, 4.584, 16.543], [0.473, 7.165, 24.587], [10.089, 10.27, 12.235], [9.34, 9.802, 16.641], [8.156, 5.1, 17.83], [0.334, 8.357, 15.363], [7.952, 1.246, 16.416], [5.967, 7.662, 18.354], [9.407, 2.656, 15.732], [7.81, 3.945, 14.139], [4.791, 1.065, 12.587], [10.301, 8.25, 12.979], [4.003, 5.436, 20.947], [3.948, 0.417, 20.992], [10.382, 7.666, 17.394], [3.867, 5.444, 16.017], [6.079, 10.482, 14.778], [7.282, 4.949, 14.422], [6.943, 9.068, 12.721], [0.464, 7.449, 16.237], [4.132, 6.67, 15.627], [9.603, 7.646, 20.238], [3.982, 2.994, 11.007], [9.907, 2.702, 19.605]]}, "structure_after_r2SCAN": {"cell_angstrom": [10.5, 10.5, 30.0], "elements": "O O Si O Si O O O O O Si Si O O O O O O O Si O O Si O O O O O Si O O O O Si O Si O Si O O Si O O O Si O O O Si O Si Si Si Si Si O O O O O O O O O Si Si Si Si O Si O Si O O O Hf O O O O O O O Hf Hf O O O O O Hf Hf O O O O O O Hf Hf O O Hf O Hf O O Hf Hf O Hf Hf O O Hf O Hf O O Hf O O O O O O Hf O Hf O O Hf O O O Hf O Hf Hf O O Hf Hf O O Dy C O O Dy Dy O O Dy O O O O O C O C C O O O", "tags": "1110110010000111110001001100101010111010100110110100000000110000011111112122121211122221112122111121111112211221122212222121222211221112112221121111111111111111111111", "positions_angstrom": [[1.843, 3.632, 12.301], [10.212, 4.828, 9.689], [2.313, 0.53, 9.624], [2.556, 7.418, 8.863], [1.427, 2.727, 13.574], [8.185, 0.978, 13.304], [2.048, 0.667, 8.036], [3.734, 3.728, 6.103], [1.623, 9.599, 9.965], [0.396, 8.59, 7.819], [4.088, 7.032, 8.513], [5.14, 9.681, 6.984], [4.251, 5.845, 7.426], [2.569, 1.682, 13.958], [3.32, 9.29, 14.356], [9.615, 6.259, 12.056], [0.186, 7.43, 10.133], [1.44, 6.163, 15.819], [7.866, 5.01, 7.714], [4.957, 4.532, 6.787], [5.914, 10.472, 8.186], [8.187, -0.006, 9.529], [1.022, 4.642, 8.677], [4.654, 8.32, 7.723], [6.329, 1.637, 10.463], [6.174, 8.85, 10.199], [7.579, 8.41, 8.014], [7.849, 2.363, 8.453], [9.492, 1.095, 12.282], [9.134, 9.117, 5.942], [10.452, 2.028, 13.289], [1.551, 3.405, 7.765], [6.913, 4.423, 10.053], [1.189, 8.236, 9.167], [4.902, 7.211, 16.128], [9.634, 6.181, 10.459], [8.799, 9.186, 14.352], [7.139, 3.821, 8.533], [4.577, 8.4, 12.274], [9.204, 5.132, 5.571], [2.457, 3.278, 10.828], [6.347, 9.361, 5.909], [3.873, 10.435, 6.311], [2.208, 4.55, 9.83], [7.578, 9.995, 13.697], [7.524, 7.031, 5.828], [6.43, 6.647, 11.75], [1.709, 1.883, 10.343], [2.306, 0.413, 6.453], [2.007, 7.747, 12.638], [7.704, 5.474, 6.165], [7.001, 9.549, 9.009], [0.225, 5.644, 5.958], [2.143, 3.384, 6.223], [7.676, 8.526, 6.389], [5.615, 3.677, 8.004], [6.231, 4.824, 5.759], [2.024, 1.841, 5.719], [5.232, 6.5, 9.572], [8.96, 1.956, 10.993], [0.423, 7.21, 5.502], [0.58, 5.734, 7.552], [1.295, 9.807, 5.787], [1.266, 4.502, 5.394], [0.193, 8.676, 6.227], [6.057, 8.24, 11.687], [6.666, 6.029, 10.258], [7.84, 1.53, 9.89], [8.158, 6.6, 9.874], [4.805, 1.516, 10.999], [3.878, 0.517, 10.078], [3.386, 8.054, 13.317], [9.504, 6.486, 22.457], [7.654, 6.138, 14.457], [7.754, 9.238, 24.231], [6.007, 7.949, 23.851], [7.804, 0.016, 20.725], [2.508, 3.966, 22.267], [4.605, 3.088, 19.166], [4.258, 1.556, 24.29], [0.25, 0.921, 16.589], [6.999, 5.05, 18.021], [7.538, 2.742, 20.035], [9.51, 2.707, 23.855], [0.756, 0.122, 22.757], [6.012, 3.957, 22.27], [0.76, 1.556, 24.284], [7.276, 8.738, 16.929], [4.704, 8.375, 19.297], [8.352, 3.986, 16.583], [9.505, 7.95, 23.85], [0.651, 6.32, 18.957], [4.251, 9.24, 24.225], [7.755, 6.798, 24.278], [4.635, 0.866, 16.236], [2.936, 2.588, 16.895], [7.709, 5.226, 20.667], [3.91, 6.688, 14.178], [7.756, 5.367, 22.751], [9.203, 9.086, 20.181], [2.568, -0.171, 18.363], [1.033, 3.565, 14.94], [6.02, 9.736, 20.14], [2.088, 7.466, 19.433], [2.744, 9.208, 20.034], [4.253, 6.8, 24.277], [4.256, 3.995, 24.223], [4.149, 0.529, 14.289], [6.465, -0.0, 16.635], [0.752, 9.241, 24.222], [4.254, 5.369, 22.751], [6.114, 4.055, 20.173], [7.372, 8.28, 19.609], [7.76, 1.554, 24.292], [4.257, 0.122, 22.763], [0.758, 3.996, 24.218], [2.701, 3.951, 20.02], [6.01, 9.208, 22.272], [2.507, 6.488, 22.453], [6.01, 2.704, 23.858], [2.509, 1.236, 22.469], [9.221, 4.922, 18.393], [6.006, 6.482, 22.461], [2.068, 4.818, 18.234], [2.504, 9.212, 22.267], [9.508, 3.961, 22.268], [2.509, 2.708, 23.853], [6.009, 1.233, 22.476], [3.902, 1.427, 18.206], [0.83, -0.306, 20.496], [9.507, 1.236, 22.471], [7.758, 0.119, 22.764], [5.792, 0.454, 18.503], [2.292, 2.103, 19.483], [9.749, 9.923, 18.498], [2.505, 7.952, 23.846], [0.77, 4.89, 20.502], [9.213, 3.754, 20.218], [0.755, 5.371, 22.745], [7.761, 3.994, 24.226], [9.5, 9.211, 22.271], [0.694, 0.883, 18.623], [2.396, 4.294, 16.322], [0.756, 6.8, 24.273], [10.151, 10.194, 12.019], [9.524, 9.446, 16.4], [8.184, 4.643, 17.641], [0.466, 8.039, 15.101], [8.122, 0.868, 16.262], [6.183, 7.276, 18.11], [9.494, 2.305, 15.491], [8.418, 4.045, 13.804], [4.881, 0.992, 12.512], [10.42, 8.17, 12.774], [4.296, 5.119, 20.634], [4.202, 0.056, 20.678], [10.546, 7.312, 17.12], [4.122, 5.167, 15.747], [6.22, 10.224, 14.57], [8.042, 5.111, 14.102], [7.174, 9.101, 12.436], [0.681, 7.15, 15.981], [4.329, 6.406, 15.377], [9.852, 7.273, 19.945], [4.046, 2.97, 10.935], [10.155, 2.426, 19.16]]}, "notes_on_the_results": {"known_limit": "Where our DFT code holds a lanthanide's 4f shell in the core, it uses pslibrary's PAW files with an added f projector. That projector was set by agreement with VASP, so a repeat in VASP isn't wholly independent. "}, "run_times": ["melt and quench of 2 cells with the learned potential PET-MAD, 64 runs (166 atoms): 3,417 to 6,874 s each on 4 vCPUs (AMD EPYC, Intel Xeon).", "r²SCAN relaxation in our DFT code, 124 runs (166 atoms): 164 to 922 s each on 16 vCPUs (AMD EPYC, Intel Xeon).", "HSE06 single point in our DFT code, 4 runs (166 atoms): 474 to 797 s each on 16 vCPUs (AMD EPYC, Intel Xeon)."]}